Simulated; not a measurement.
{"material": "amorphous SiO₂/largely crystalline HfO₂ with an oxide layer of 75% Ge and 25% Zr", "family": "dipole layers between amorphous silica and largely crystalline hafnia", "design": {"dopant": "Zr", "codopant": "Ge", "share": 75}, "added_cations_1e14_per_cm2": {"Ge": 5.44, "Zr": 1.81}, "method": "Learned potentials made this structure. NEP89 quenched the two films, and PET-MAD relaxed them, and then, with every mass set to 25 u, melted the middle of the stack at 5000 K, held it at 3200 K for 4.5 ps, cooled it to 1400 K in 9 ps and then to 100 K, and relaxed it. r²SCAN at 500 eV (PAW, Γ point, dipole correction) then relaxed it for up to 12 steps, towards 0.12 eV/Å. Atoms tagged 0 stayed where the potentials put them, and those tagged 2 moved as one body. The undoped stacks' and crystalline oxides' values were calculated beforehand in the DFT code, with the same PAW files. A threshold shift is the vacuum step of a blank, which is the same stack with a layer of HfO₂, less this stack's.", "check_against_measurements": "This method missed its check: for six elements, differences between mean shifts were 0.32 V off, where 0.25 was allowed and predicting no change gives 0.44. That supports a large change's direction, and not its size. The other quantities are unchecked. No measured shift was compared for Ge. No measured shift was compared for Zr.", "limits": "There is no silicon channel, gate metal or fixed charge, and the layer was put at the interface by hand. The potentials have no explicit long-range electrostatics. PET-MAD's energies favour large dipoles more than r²SCAN's do, so it probably exaggerates differences between layers. The slab's free faces can set its gap. The melt's height is fixed by an assumed volume for each oxide, which the added thickness mostly repeats.", "note": "This is one small glass. Its step scatters from glass to glass by 0.6 to 1.2 V, depending on the layer, so only the mean of many is a prediction. A state's shares are as the DFT code divides it among the atoms, and another division would give other shares.", "zero_of_the_shifts": "The blank only adds HfO₂ to HfO₂, which should shift nothing, yet its vacuum step lies 0.26 ± 0.05 V from that of the stack with no layer, for an unknown cause. So the zero of these shifts is unsure by about that much, and those from the blank were mostly more negative than the measured ones. This layer's mean shift is negative from the blank and positive from the stack with no layer, so the calculation doesn't show which way it moves a threshold.", "threshold_shift_of_all_cells_V": {"mean": -0.076, "standard_error": 0.07, "cells": 124, "mean_from_the_stack_with_no_layer": 0.179}, "r2SCAN": {"vacuum_step_hafnia_less_silica_eV": -1.566, "slab_gap_eV": 4.063, "highest_filled_state_shares": {"O": 0.95, "Si": 0.0, "Hf": 0.04, "Zr": 0.0, "Ge": 0.01}, "lowest_empty_state_shares": {"O": 0.52, "Si": 0.05, "Hf": 0.23, "Zr": 0.06, "Ge": 0.13}, "threshold_shift_V": -0.379, "largest_force_left_eV_per_angstrom": 0.088, "dopants": {"Ge": {"effective_coordination_number": 3.94, "oxygen_bond_angstrom": 1.752, "share_of_its_oxygens_on_Si": 0.35, "share_of_its_oxygens_on_Hf": 0.52}, "Zr": {"effective_coordination_number": 5.15, "oxygen_bond_angstrom": 2.081, "share_of_its_oxygens_on_Si": 0.1, "share_of_its_oxygens_on_Hf": 0.6}}, "Si_O_Si_bridges": 42, "oxygens_on_one_Si": 12, "O_O_bonds": 0}, "structure_from_the_learned_potentials": {"cell_angstrom": [10.5, 10.5, 29.0], "elements": "O O O O O Si Si O Si Si Si Si O O O O O O Si O O O Si O Si Si O Si Si O O O O O O Si O O O O Si O O O O Si Si Si O O O Si Si Si O O O O O O O Si O O O Si O O Si Si O O Hf Hf O Hf Hf O Hf O O O O O Hf O O O O Hf O O Hf Hf Hf Hf Hf O Hf O O Hf Hf O O O O O O O O Hf O O Hf O Hf O O O O O Hf O O Hf O O O O O Hf O O O O Hf O Hf O O O Hf O O Zr Ge O Ge O O O O Ge Zr O O Ge O Ge O O O Ge O O O O", "tags": "111000101010110100111100010011000101110011101011010100111101110001110000212121122211121111122121111122212111222222222221211111122122211121121222111111111111111111111111", "positions_angstrom": [[7.584, 0.851, 9.895], [1.069, 8.012, 9.37], [8.95, 4.753, 15.947], [3.056, 2.138, 5.22], [9.836, 2.84, 7.513], [6.588, 8.017, 8.47], [9.254, 7.187, 11.947], [6.633, 6.939, 7.266], [2.678, 8.213, 9.22], [5.746, 5.693, 6.778], [5.162, 4.025, 11.27], [9.728, 3.36, 5.959], [9.228, 9.847, 10.553], [2.183, 1.769, 13.915], [7.892, 8.933, 8.315], [1.842, 0.686, 11.605], [4.562, 0.267, 6.388], [6.863, 2.815, 7.453], [6.421, 7.871, 11.453], [3.961, 0.386, 18.663], [6.701, 4.508, 11.659], [6.394, 7.343, 9.927], [1.737, 2.535, 6.054], [1.404, 1.349, 7.13], [3.181, 6.99, 6.633], [0.538, 6.516, 9.774], [0.522, 5.616, 8.462], [4.098, 9.515, 7.254], [9.329, 3.386, 15.244], [2.11, 9.503, 13.476], [2.936, 9.624, 8.406], [5.341, 8.984, 8.143], [10.031, 4.957, 6.084], [10.491, 3.323, 14.185], [1.696, 6.51, 6.232], [0.675, 1.776, 11.22], [3.333, 7.824, 10.67], [2.417, 6.968, 12.963], [3.284, 7.019, 8.268], [5.412, 4.876, 8.139], [2.636, 0.468, 13.031], [0.56, 1.804, 9.611], [4.077, 5.277, 11.327], [1.871, 3.975, 6.823], [2.286, 4.451, 14.23], [6.883, 3.196, 5.858], [1.321, 8.094, 13.473], [1.489, 3.217, 13.564], [3.531, 8.483, 6.132], [6.425, 4.848, 14.514], [0.426, 2.668, 5.098], [2.925, 6.438, 11.486], [5.512, 3.273, 8.253], [0.095, 1.511, 8.086], [9.584, 6.577, 10.478], [7.963, 8.154, 11.868], [1.6, 5.836, 10.782], [0.063, 7.977, 12.439], [6.562, 4.777, 5.729], [4.286, 0.516, 13.134], [9.641, 1.515, 11.808], [8.519, 10.202, 9.108], [9.449, 0.382, 7.988], [4.343, 6.039, 6.053], [8.344, 2.953, 5.251], [8.378, 0.578, 11.352], [5.289, 3.15, 9.882], [5.576, 9.218, 11.61], [0.892, 5.282, 6.924], [4.426, 1.811, 6.011], [4.299, 2.592, 7.434], [5.72, 2.302, 5.163], [7.415, 1.744, 23.472], [6.844, 7.241, 19.901], [2.162, 0.6, 23.891], [0.426, 8.709, 19.356], [3.914, 1.751, 23.471], [6.818, 0.192, 17.699], [0.134, 2.374, 19.848], [2.159, 5.854, 23.899], [0.412, 3.004, 21.892], [9.162, 8.294, 23.84], [7.355, 5.609, 18.803], [0.518, 7.98, 14.918], [7.421, 10.492, 19.596], [5.667, 0.6, 23.894], [7.275, 0.567, 12.595], [7.438, 8.458, 18.586], [5.081, 5.36, 17.045], [5.777, 2.9, 14.243], [6.124, 1.603, 20.015], [0.41, 5.529, 22.084], [3.91, 7.004, 23.469], [4.005, 1.935, 20.001], [9.163, 9.662, 22.362], [7.392, 3.296, 19.669], [7.182, 5.282, 16.79], [5.765, 9.391, 20.293], [6.766, 8.874, 16.452], [9.146, 4.0, 20.343], [9.16, 5.852, 23.902], [0.411, 1.747, 23.472], [5.664, 9.665, 22.366], [7.22, 3.151, 17.554], [5.662, 5.856, 23.898], [2.146, 9.405, 20.268], [10.189, 8.582, 17.545], [2.523, 4.883, 20.087], [7.415, 0.279, 22.074], [5.662, 3.042, 23.846], [9.163, 3.039, 23.854], [2.161, 9.668, 22.362], [2.159, 8.295, 23.835], [0.411, 8.255, 21.882], [7.413, 7.001, 23.471], [0.411, 0.282, 22.076], [9.162, 4.411, 22.379], [7.422, 3.002, 21.893], [5.658, 8.296, 23.841], [8.654, 1.637, 19.457], [3.913, 8.256, 21.883], [4.353, 3.336, 15.509], [4.278, 5.073, 18.918], [5.592, 4.278, 20.264], [0.696, 0.061, 15.685], [7.696, 1.482, 16.503], [2.464, 8.421, 17.992], [7.417, 8.251, 21.884], [3.911, 5.528, 22.086], [4.179, 3.038, 18.365], [3.916, 0.282, 22.078], [5.662, 4.416, 22.376], [2.164, 3.041, 23.846], [6.073, 9.248, 14.572], [2.066, 1.969, 20.208], [0.463, 6.714, 19.366], [0.41, 7.003, 23.468], [4.887, 6.969, 19.558], [3.908, 8.936, 19.397], [9.161, 0.595, 23.892], [9.22, 9.55, 20.234], [7.414, 5.528, 22.085], [2.159, 4.414, 22.375], [3.914, 3.004, 21.889], [7.398, 7.093, 16.145], [4.002, 1.532, 16.776], [10.177, 9.174, 15.945], [2.497, 5.395, 17.58], [3.417, 8.626, 16.504], [7.923, 2.652, 14.729], [2.142, 2.251, 16.678], [0.454, 3.779, 18.499], [1.196, 3.15, 11.947], [7.026, 5.578, 13.024], [3.355, 5.227, 15.764], [0.408, 0.738, 18.489], [3.358, 7.218, 15.486], [5.8, 10.104, 13.099], [3.428, 10.282, 15.965], [1.248, 5.259, 18.897], [4.959, 8.602, 17.4], [4.818, 3.066, 12.532], [8.729, 5.996, 12.972], [0.724, 1.312, 16.888], [5.912, 6.864, 12.621], [5.875, 1.348, 15.573], [9.702, 2.231, 16.423], [8.538, 9.936, 15.842]]}, "structure_after_r2SCAN": {"cell_angstrom": [10.5, 10.5, 29.0], "elements": "O O O O O Si Si O Si Si Si Si O O O O O O Si O O O Si O Si Si O Si Si O O O O O O Si O O O O Si O O O O Si Si Si O O O Si Si Si O O O O O O O Si O O O Si O O Si Si O O Hf Hf O Hf Hf O Hf O O O O O Hf O O O O Hf O O Hf Hf Hf Hf Hf O Hf O O Hf Hf O O O O O O O O Hf O O Hf O Hf O O O O O Hf O O Hf O O O O O Hf O O O O Hf O Hf O O O Hf O O Zr Ge O Ge O O O O Ge Zr O O Ge O Ge O O O Ge O O O O", "tags": "111000101010110100111100010011000101110011101011010100111101110001110000212121122211121111122121111122212111222222222221211111122122211121121222111111111111111111111111", "positions_angstrom": [[7.659, 0.866, 9.924], [1.117, 7.992, 9.442], [9.277, 4.498, 15.922], [3.056, 2.138, 5.22], [9.836, 2.84, 7.513], [6.588, 8.017, 8.47], [9.38, 7.069, 11.97], [6.633, 6.939, 7.266], [2.715, 8.213, 9.236], [5.746, 5.693, 6.778], [5.274, 3.915, 11.241], [9.728, 3.36, 5.959], [9.255, 9.791, 10.543], [2.318, 1.56, 13.816], [7.892, 8.933, 8.315], [1.948, 0.514, 11.51], [4.562, 0.267, 6.388], [6.863, 2.815, 7.453], [6.566, 7.75, 11.439], [4.294, 0.019, 18.487], [6.838, 4.344, 11.622], [6.486, 7.272, 9.9], [1.737, 2.535, 6.054], [1.404, 1.349, 7.13], [3.181, 6.99, 6.633], [0.624, 6.47, 9.786], [0.522, 5.616, 8.462], [4.098, 9.515, 7.254], [9.623, 3.163, 15.149], [2.31, 9.3, 13.345], [2.936, 9.624, 8.406], [5.341, 8.984, 8.143], [10.031, 4.957, 6.084], [10.773, 3.231, 14.089], [1.696, 6.51, 6.232], [0.801, 1.649, 11.184], [3.437, 7.775, 10.643], [2.578, 6.77, 12.88], [3.284, 7.019, 8.268], [5.412, 4.876, 8.139], [2.78, 0.282, 12.921], [0.6, 1.748, 9.594], [4.23, 5.19, 11.248], [1.871, 3.975, 6.823], [2.627, 4.236, 14.075], [6.883, 3.196, 5.858], [1.517, 7.898, 13.386], [1.747, 3.05, 13.453], [3.531, 8.483, 6.132], [6.624, 4.618, 14.435], [0.426, 2.668, 5.098], [3.077, 6.335, 11.388], [5.512, 3.273, 8.253], [0.095, 1.511, 8.086], [9.683, 6.46, 10.506], [8.096, 8.039, 11.887], [1.747, 5.745, 10.688], [0.199, 7.859, 12.427], [6.562, 4.777, 5.729], [4.429, 0.371, 13.052], [9.777, 1.424, 11.825], [8.536, 10.188, 9.111], [9.449, 0.382, 7.988], [4.343, 6.039, 6.053], [8.344, 2.953, 5.251], [8.476, 0.55, 11.352], [5.354, 3.063, 9.854], [5.744, 9.112, 11.565], [0.892, 5.282, 6.924], [4.426, 1.811, 6.011], [4.299, 2.592, 7.434], [5.72, 2.302, 5.163], [7.75, 1.323, 23.286], [7.159, 6.92, 19.726], [2.497, 0.18, 23.706], [0.761, 8.35, 19.157], [4.249, 1.33, 23.286], [7.101, -0.117, 17.501], [0.471, 1.996, 19.654], [2.494, 5.434, 23.714], [0.746, 2.583, 21.707], [9.497, 7.873, 23.655], [7.677, 5.288, 18.662], [0.82, 7.689, 14.854], [7.75, 10.132, 19.39], [6.001, 0.18, 23.709], [7.358, 0.534, 12.598], [7.732, 8.125, 18.384], [5.391, 5.027, 16.935], [6.076, 2.648, 14.059], [6.458, 1.217, 19.84], [0.744, 5.109, 21.899], [4.244, 6.584, 23.284], [4.337, 1.546, 19.815], [9.497, 9.241, 22.177], [7.717, 2.917, 19.486], [7.478, 4.995, 16.671], [6.091, 9.001, 20.106], [7.041, 8.569, 16.29], [9.479, 3.597, 20.154], [9.494, 5.432, 23.716], [0.746, 1.326, 23.287], [5.998, 9.244, 22.181], [7.498, 2.834, 17.394], [5.996, 5.436, 23.713], [2.481, 9.015, 20.087], [10.39, 8.287, 17.407], [2.817, 4.524, 19.908], [7.749, -0.142, 21.888], [5.996, 2.622, 23.661], [9.498, 2.618, 23.669], [2.496, 9.247, 22.177], [2.493, 7.875, 23.649], [0.746, 7.835, 21.696], [7.747, 6.58, 23.286], [0.746, -0.138, 21.891], [9.496, 3.99, 22.194], [7.756, 2.581, 21.708], [5.993, 7.876, 23.655], [8.971, 1.262, 19.182], [4.247, 7.836, 21.697], [4.661, 3.012, 15.36], [4.59, 4.711, 18.779], [5.914, 3.881, 20.078], [0.967, -0.256, 15.528], [7.989, 1.19, 16.325], [2.726, 8.113, 17.793], [7.751, 7.83, 21.699], [4.246, 5.108, 21.9], [4.491, 2.676, 18.202], [4.25, -0.138, 21.893], [5.997, 3.996, 22.191], [2.498, 2.621, 23.661], [6.263, 8.997, 14.457], [2.395, 1.599, 20.015], [0.772, 6.355, 19.125], [0.745, 6.582, 23.283], [5.207, 6.602, 19.374], [4.232, 8.567, 19.193], [9.495, 0.175, 23.707], [9.541, 9.166, 20.053], [7.749, 5.108, 21.9], [2.494, 3.994, 22.19], [4.248, 2.583, 21.704], [7.654, 6.788, 15.956], [4.317, 1.231, 16.594], [10.424, 8.881, 15.815], [2.82, 5.057, 17.403], [3.698, 8.326, 16.321], [8.218, 2.472, 14.606], [2.457, 1.938, 16.515], [0.783, 3.406, 18.316], [1.421, 3.007, 11.847], [7.178, 5.426, 12.973], [3.722, 4.943, 15.605], [0.747, 0.389, 18.291], [3.693, 6.923, 15.306], [5.936, 9.96, 13.074], [3.735, 9.98, 15.789], [1.564, 4.898, 18.692], [5.235, 8.259, 17.233], [4.926, 2.94, 12.475], [8.869, 5.86, 12.969], [1.032, 1.011, 16.7], [6.057, 6.707, 12.574], [6.194, 1.064, 15.355], [10.006, 1.924, 16.238], [8.802, 9.638, 15.643]]}, "run_times": ["melt and quench of 2 cells with the learned potential PET-MAD, 64 runs (168 atoms): 2,061 to 5,232 s each on 4 vCPUs (AMD EPYC, Intel Xeon).", "r²SCAN relaxation, 128 runs (168 atoms): 105 to 713 s each on 16 vCPUs (AMD EPYC, Intel Xeon).", "HSE06 single point, 3 runs (168 atoms): 410 to 518 s each on 16 vCPUs (AMD EPYC)."]}